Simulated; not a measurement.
{"formula": "FeRh6Zn5", "space_group": "Immm", "property": "magnetic ground state among collinear orders", "method": {"name": "r²SCAN", "program": "dft", "known_error": "On metals of V to Ni other than oxides and halides in our tests, it told rightly whether a magnet has a net moment or is an antiferromagnet in 82 of 96, made strong magnets' net moments 14% too large on average, and gave moments to 13 of 22 that have no magnetic order. Its competing phases and elements may have used any of our builds. Put on one zero, their energies agreed within 0.13 meV per atom in nine of ten, but about one magnetic run in fifty ended in another state."}, "notes": ["The moments are spins alone, and a site's is that within a sphere whose radius is about 0.4 of its atom's shortest bond.", "A label such as Rh1 counts that element's sites, in the structure's order.", "r²SCAN puts the magnetic metals Cr, Fe and Co too low in energy beside many of their compounds, so one that has been made can seem unstable, most of all where that element is among its competing phases.", "Plain r²SCAN's moments in the antiferromagnetic metals that we tested were about right where the measured ones are large, but 1 to 2 μB too high where those are about 2 μB or less. Plain r²SCAN also gives moments, small or large, to many metals that have no magnetic order."], "caution": "Some of these results are doubtful; see the notes after them.", "values": {"magnetic_order": "antiferromagnetic", "kind_of_order_is_decided_in_this_method": true, "net_moment_μB_per_formula_unit": 0.0, "site_moments_μB": {"Fe": [3.43, -3.43], "Rh1": [0.3, -0.3], "Rh2": [0.18, -0.18]}, "list_of_orders": [{"order": "the ground state's order (spins opposed in none of the Fe–Fe pairs at 4.22 Å, all at 5.98 Å and 2/3 at 7.31 Å)", "energy_meV_per_magnetic_atom": -32}, {"order": "spins opposed in none of the Fe–Fe pairs at 4.22 Å, none at 5.98 Å and 2/3 at 7.31 Å", "energy_meV_per_magnetic_atom": -25}, {"order": "parallel spins", "energy_meV_per_magnetic_atom": 0}, {"order": "spins opposed in all of the Fe–Fe pairs at 4.22 Å, all at 5.98 Å and 1/3 at 7.31 Å", "energy_meV_per_magnetic_atom": 22}]}, "structure": {"cell": {"a": 4.22, "b": 5.959, "c": 12.671}, "sites": [["Fe", "2a", 0, 0, 0], ["Rh", "4h", 0, 0.2512, 0.5], ["Rh", "8l", 0, 0.2493, 0.1653], ["Zn", "2d", 0.5, 0, 0.5], ["Zn", "4i", 0, 0, 0.3325], ["Zn", "4j", 0.5, 0, 0.1665]], "relaxed_in": "r²SCAN", "starting_structure": "a calculated one from the Alexandria database"}, "ground_state": {"method": "r²SCAN", "program": "dft", "energy_above_hull_meV_per_atom": 4}, "notes_on_the_results": {"notes": ["By their coarse meshes of k-points, the list's energies can be several meV off.", "Spins are parallel out to 4.22 Å, and opposed in all of the Fe–Fe pairs at 5.96 Å and in 2/3 at 7.31 Å. The spins form alternating (011) layers, 5.4 Å apart.", "This is the lowest state found from six collinear starts. The list's distances and energies, per Fe, are from rougher runs with fewer k-points, on the structure relaxed from parallel spins. With the two compared states relaxed and with the full k-points, this state lies 36 meV per Fe below parallel spins. The list leaves out further states, from +41 up."]}}